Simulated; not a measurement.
{"material": "Fm-3m Co(100) on I4/mcm Hf₂Si(101)", "family": "joints between two conductors", "design": {"substrate": "Hf2Si", "film": "Co Fm-3m", "fit": 1}, "method": "One abrupt interface between two stoichiometric slabs in vacuum, at 0 K, with the film strained to the substrate. Indices are on the axes of each space group's standard setting. Each crystal was relaxed beforehand in r²SCAN+rVV10 in VASP. The learned potential PET-MAD ranked its faces and endings, and with D3 chose the arrangement, and but for magnetic metals and some other magnets set the film's thinning and inner displacements and each slab's far face, which DFT holds as they are. r²SCAN+rVV10 in our DFT code (PAW, 480 eV, dipole correction) relaxed up to 6 Å on each side of the interface, and the same atoms of each slab alone, for up to three pairs of endings. The values are those of the pair with the highest work of separation less the cost of its two cuts, which is the potential's less what the bare slabs gain in DFT.", "check_against_measurements": {"summary": "The works were compared with published values for 30 pairs. The 6 pairs of solid elements, whose values rest on estimated surface energies, were 0.27 J/m² off (root mean square), but the 24 of a metal on a carbide, nitride or boride, mostly measured as liquid drops and then raised by 28% (the median by which the solid metals' calculated surface energies exceed their liquids' measured surface tensions), were 1.3 J/m² too high on average, and their differences hardly beat predicting none (1.15 against 1.26 J/m²). The work functions of 41 faces, nearly all of elements, were 0.31 eV off, and 0.11 eV too low on average. Works between other compounds, and the distance, are unchecked. About a fifth of the library was added after this comparison: most of its magnets, ordered alloys and semimetals, every crystal of over 24 atoms, and those with Pr, Nd or a noble gas.", "properties": {"work of separation": {"bar": "missed, with an error in a change of 1.18 J/m², against a bar of 0.45 and 1.44 for predicting no change", "least_change_taken_as_resolved": "1.45 J/m²"}, "contact potential": {"bar": "missed, with an error in a change of 0.41 eV, against a bar of 0.30 and 0.82 for predicting no change", "least_change_taken_as_resolved": "0.45 eV"}}}, "warnings": ["Nothing tests how far the two crystals would react in time, or whether this interface could be grown. Other faces, endings or oxygen contents can give very different values."], "substrate": {"formula": "Hf2Si", "space_group": "I4/mcm", "lattice_lengths_A": [6.538, 6.538, 5.157], "face": "(101)", "cells_in_the_ending": 1, "outer_planes_before_relaxing": "Hf, Si at 0.4 Å, Hf at 0.8 Å, Hf at 2.0 Å", "on_the_relaxed_bare_face": "each element's outermost atom lies at a depth of 0.0 Å for Hf and 0.2 Å for Si", "bare_work_function_eV": 3.5}, "film": {"formula": "Co", "space_group": "Fm-3m", "lattice_lengths_A": [3.502, 3.502, 3.502], "face": "(100)", "cells_in_the_ending": 1, "outer_planes_before_relaxing": "Co, Co at 1.8 Å", "note": "The lattice lengths are the unstrained crystal's, and the bare levels the strained film's.", "bare_work_function_eV": 4.49}, "fit": "9 cells of Co(100) on 2 of Hf₂Si(101), with [01-3] along [1-1-1], in 54.4 Å² and 99 atoms; the film is strained by +3.7% and −4.9% in the plane and +0.7% along its normal", "values": {"work_of_separation_J_per_m2": 3.89, "shortest_distance_across_A": 2.33, "contact_potential_eV": 0.99}, "standard_errors": {}, "definitions": {"work_of_separation_J_per_m2": "The energy to part the interface into two relaxed slabs, with the film still strained.", "shortest_distance_across_A": "The shortest distance between an atom of the substrate and one of the film.", "contact_potential_eV": "The film's work function less the substrate's, on the bare faces that join."}, "search": ["the learned potential PET-MAD, with D3's dispersion, relaxed 32 placings, and has a work of separation of 4.98 J/m² for this one", "Hf₂Si ends, before relaxing and in one cell of its face, in Hf, Si at 0.4 Å, Hf at 0.8 Å, Hf at 2.0 Å", "the potential has no spin, and was given Ni in place of Co", "in the search, ferromagnetic Co kept its bulk's structure throughout"], "other_endings": [], "bonding": "shortest distance across 2.33 Å (Co–Si, the film's atom first); contacts within 1.17 times their covalent radii and 0.7 Å of both atoms' shortest: Co–Si 11.0 per nm² at 2.33–2.62 Å, Co–Hf 25.7 per nm² at 2.40–3.13 Å", "structure": {"cell_A": [[5.293, 0.0, 0.0], [2.512, 10.284, 0.0], [0.0, 0.0, 36.0]], "symbols": "Hf Si Hf Hf Si Hf Hf Si Hf Hf Si Hf Hf Si Hf Hf Si Hf Hf Si Hf Hf Si Hf Hf Si Hf Hf Si Hf Hf Si Hf Hf Si Hf Co Co Co Co Co Co Co Co Co Co Co Co Co Co Co Co Co Co Co Co Co Co Co Co Co Co Co Co Co Co Co Co Co Co Co Co Co Co Co Co Co Co Co Co Co Co Co Co Co Co Co Co Co Co Co Co Co Co Co Co Co Co Co", "substrate_atoms": 36, "positions_from_the_learned_potential_A": [[4.27, 4.7, 6.53], [0.4, 0.24, 6.68], [1.69, 2.63, 7.23], [4.28, 2.05, 8.38], [5.67, 4.44, 8.82], [1.77, 0.08, 9.16], [1.75, 2.68, 10.45], [4.4, 3.45, 10.82], [4.52, 0.69, 11.22], [1.76, 0.09, 12.47], [3.14, 2.46, 12.88], [5.79, 3.24, 13.24], [4.59, 0.66, 14.5], [1.9, 1.5, 14.87], [3.24, 3.89, 15.26], [5.8, 3.15, 16.68], [0.75, 0.21, 17.24], [3.48, 1.2, 17.06], [5.53, 9.84, 6.53], [1.66, 5.38, 6.68], [2.94, 7.78, 7.23], [5.53, 7.19, 8.38], [6.92, 9.58, 8.82], [3.03, 5.22, 9.16], [3.0, 7.82, 10.45], [5.65, 8.59, 10.82], [5.78, 5.84, 11.22], [3.0, 5.22, 12.47], [4.39, 7.6, 12.85], [7.03, 8.39, 13.21], [5.77, 5.82, 14.53], [3.09, 6.65, 14.81], [4.52, 9.03, 15.19], [7.06, 8.29, 16.69], [1.68, 5.5, 17.05], [4.37, 6.59, 17.1], [3.5, 2.87, 29.47], [5.11, 3.44, 27.71], [3.5, 2.87, 25.95], [5.11, 3.44, 24.18], [3.5, 2.87, 22.42], [5.11, 3.44, 20.66], [3.5, 2.87, 18.9], [4.64, 5.16, 29.47], [6.25, 5.73, 27.71], [4.64, 5.16, 25.95], [6.25, 5.73, 24.18], [4.64, 5.16, 22.42], [6.25, 5.73, 20.66], [4.64, 5.16, 18.9], [1.42, 4.01, 29.47], [3.03, 4.58, 27.71], [1.42, 4.01, 25.95], [3.03, 4.58, 24.18], [1.42, 4.01, 22.42], [3.03, 4.58, 20.66], [1.42, 4.01, 18.9], [5.79, 7.44, 29.47], [2.1, 8.01, 27.71], [5.79, 7.44, 25.95], [2.1, 8.01, 24.18], [5.79, 7.44, 22.42], [2.1, 8.01, 20.66], [5.79, 7.44, 18.9], [2.57, 6.3, 29.47], [4.18, 6.87, 27.71], [2.57, 6.3, 25.95], [4.18, 6.87, 24.18], [2.57, 6.3, 22.42], [4.18, 6.87, 20.66], [2.57, 6.3, 18.9], [6.93, 9.73, 29.47], [0.74, 0.01, 27.71], [6.93, 9.73, 25.95], [0.74, 0.01, 24.18], [6.93, 9.73, 22.42], [0.74, 0.01, 20.66], [6.93, 9.73, 18.9], [3.71, 8.58, 29.47], [5.32, 9.15, 27.71], [3.71, 8.58, 25.95], [5.32, 9.15, 24.18], [3.71, 8.58, 22.42], [5.32, 9.15, 20.66], [3.71, 8.58, 18.9], [5.57, 1.73, 29.47], [1.89, 2.3, 27.71], [5.57, 1.73, 25.95], [1.89, 2.3, 24.18], [5.57, 1.73, 22.42], [1.89, 2.3, 20.66], [5.57, 1.73, 18.9], [2.35, 0.58, 29.47], [3.96, 1.16, 27.71], [2.35, 0.58, 25.95], [3.96, 1.16, 24.18], [2.35, 0.58, 22.42], [3.96, 1.16, 20.66], [2.35, 0.58, 18.9]], "relaxed_positions_A": [[4.27, 4.7, 6.53], [0.4, 0.24, 6.68], [1.69, 2.63, 7.23], [4.28, 2.05, 8.38], [5.67, 4.44, 8.82], [1.77, 0.08, 9.16], [1.75, 2.68, 10.45], [4.4, 3.45, 10.82], [4.52, 0.69, 11.22], [1.75, 0.06, 12.48], [3.11, 2.45, 12.88], [5.76, 3.22, 13.24], [4.54, 0.65, 14.49], [1.87, 1.47, 14.87], [3.19, 3.86, 15.29], [5.74, 3.16, 16.61], [0.67, 0.28, 17.1], [3.38, 1.2, 17.1], [5.53, 9.84, 6.53], [1.66, 5.38, 6.68], [2.94, 7.78, 7.23], [5.53, 7.19, 8.38], [6.92, 9.58, 8.82], [3.03, 5.22, 9.16], [3.0, 7.82, 10.45], [5.65, 8.59, 10.82], [5.78, 5.84, 11.22], [3.0, 5.19, 12.47], [4.36, 7.59, 12.85], [7.01, 8.37, 13.21], [5.73, 5.81, 14.51], [3.07, 6.61, 14.8], [4.47, 8.99, 15.22], [7.03, 8.3, 16.61], [1.62, 5.56, 17.02], [4.35, 6.53, 17.1], [3.53, 2.88, 29.5], [5.14, 3.45, 27.74], [3.53, 2.88, 25.98], [5.14, 3.45, 24.21], [3.53, 2.87, 22.45], [5.16, 3.41, 20.71], [3.57, 3.02, 18.86], [4.67, 5.16, 29.5], [6.28, 5.73, 27.74], [4.67, 5.16, 25.98], [6.28, 5.73, 24.21], [4.67, 5.16, 22.45], [6.31, 5.73, 20.74], [4.78, 5.07, 19.03], [1.45, 4.02, 29.5], [3.06, 4.59, 27.74], [1.45, 4.02, 25.98], [3.06, 4.59, 24.21], [1.46, 4.02, 22.46], [3.09, 4.61, 20.72], [1.53, 4.03, 18.89], [5.82, 7.45, 29.5], [2.14, 8.02, 27.74], [5.82, 7.45, 25.98], [2.14, 8.02, 24.21], [5.82, 7.45, 22.44], [2.17, 8.05, 20.68], [5.9, 7.47, 18.94], [2.6, 6.31, 29.5], [4.21, 6.88, 27.74], [2.6, 6.31, 25.98], [4.21, 6.88, 24.21], [2.62, 6.32, 22.45], [4.23, 6.9, 20.63], [2.61, 6.3, 18.99], [6.97, 9.73, 29.5], [0.77, 0.02, 27.74], [6.97, 9.73, 25.98], [0.77, 0.02, 24.21], [6.94, 9.73, 22.45], [0.72, -0.01, 20.76], [6.94, 9.76, 18.93], [3.75, 8.59, 29.5], [5.36, 9.16, 27.74], [3.75, 8.59, 25.98], [5.36, 9.16, 24.21], [3.74, 8.58, 22.45], [5.34, 9.14, 20.67], [3.76, 8.63, 18.77], [5.6, 1.73, 29.5], [1.92, 2.31, 27.74], [5.6, 1.73, 25.98], [1.92, 2.31, 24.21], [5.6, 1.73, 22.45], [1.93, 2.34, 20.67], [5.59, 1.78, 18.92], [2.38, 0.59, 29.5], [3.99, 1.16, 27.74], [2.38, 0.59, 25.98], [3.99, 1.16, 24.21], [2.38, 0.6, 22.43], [3.97, 1.2, 20.64], [2.24, 0.53, 19.1]], "largest_force_eV_per_A": 0.053}, "run_times": ["structure search with the learned potential PET-MAD and D3 (99 atoms): 118 s on 16 vCPUs (Intel Xeon).", "r²SCAN+rVV10 relaxation of a slab in our DFT code, 3 runs (36 to 99 atoms): 74 to 1,512 s each on 16 vCPUs (AMD EPYC, Intel Xeon).", "r²SCAN+rVV10 single point of a slab in our DFT code (99 atoms): 779 s on 60 vCPUs (Intel Xeon).", "r²SCAN+rVV10 single point of a slab in our DFT code, 2 runs (36 to 63 atoms): 66 to 293 s each on 16 vCPUs (AMD EPYC).", "r²SCAN+rVV10 single point of a slab in our DFT code, with no result as it stopped with an error, 2 runs: 818 to 1,161 s each on 16 vCPUs (Intel Xeon)."]}